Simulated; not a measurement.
{"formula": "K3B6O10Cl", "space_group": "R3m", "property": "relaxed structure and ground state", "method": {"name": "LAK", "program": "VASP 6.6.1", "in_general": "The crystal is relaxed with density functional theory in VASP, a plane-wave PAW code, using LAK, a meta-GGA functional, with spin. DFT starts from a learned potential's guess (PET-MAD or PET-OMat) where that lies near the starting structure, and from the starting structure too where the guess goes far. A few collinear magnetic orders are tried wherever a moment survives, and the relaxation keeps the starting symmetry unless such an order lowers it. All this is at 0 K, for perfectly ordered crystals, without zero-point energy, spin–orbit coupling, a Hubbard U or long-range dispersion forces. VASP gives the energies, forces and stresses, and our own optimiser moves the atoms and the cell, with the stress corrected for the finite cutoff."}, "values": {"volume_Å3_per_atom": 12.91, "density_g_per_cm3": 2.43, "formation_energy_eV_per_atom": -2.546, "band_gap_eV": 6.01, "least_direct_gap_eV": 6.01, "magnetic_order": "none"}, "structure": {"cell": {"a": 10.068, "c": 8.826}, "sites": [["K", "9b", 0.1533, 0.8467, 0], ["B", "9b", 0.1509, 0.8491, 0.5529], ["B", "9b", 0.2459, 0.7541, 0.3342], ["O", "3a", 0, 0, 0.658], ["O", "9b", 0.2235, 0.7765, 0.4925], ["O", "18c", 0.0987, 0.4312, 0.2557], ["Cl", "3a", 0, 0, 0.2097]], "relaxed_in": "LAK", "starting_structure": "a measured one from the Crystallography Open Database", "before_relaxation": {"space_group": "R3m", "cell": {"a": 10.062, "c": 8.836}, "sites": [["K", "9b", 0.1538, 0.8462, 0], ["B", "9b", 0.1508, 0.8492, 0.5546], ["B", "9b", 0.2459, 0.7541, 0.336], ["O", "3a", 0, 0, 0.6602], ["O", "9b", 0.2232, 0.7768, 0.4936], ["O", "18c", 0.0991, 0.4316, 0.2577], ["Cl", "3a", 0, 0, 0.2112]]}}, "measured": ["Measured at an unlisted temperature: a = 10.062 Å and c = 8.836 Å (Wu et al., Journal of the American Chemical Society, 2011; COD 4106144). The relaxed volume is the same. In the measured cell, the relaxed fractional coordinates put every atom within 0.02 Å of its measured place."], "notes_on_the_results": {"notes": ["Relaxed K₃B₆O₁₀Cl: space group R3m, 20 atoms in the primitive cell, 12.91 Å³ per atom, 2.43 g/cm³", "Neighbours: K has 6 O (2 at 2.76, 2 at 2.77 and 2 at 2.84 Å) and 2 Cl at 3.25 and 3.32 Å. B1 has 3 O (2 at 1.36 and 1 at 1.37 Å). B2 has 4 O (1 at 1.45, 2 at 1.46 and 1 at 1.53 Å). O1 has 3 B at 1.53 Å. O2 and O3 have 2 B at 1.36 to 1.46 Å (124 to 128° apart) and 2 K at 2.76 to 2.84 Å. Cl has 6 K (3 at 3.25 and 3 at 3.32 Å). The shortest K–B distance is 3.13 Å.", "Formation energy: −2.546 eV per atom, from bcc K (space group Im-3m), α-rhombohedral B (space group R-3m), O₂ molecules and Cl₂ molecules.", "Magnetism: no moments survive from a start with parallel spins.", "Band gap (LAK): 6.01 eV, direct, at Γ."]}, "run_times": {"this_calculation": ["VASP, LAK single point, 2 runs (20 atoms): 2.3 min (3×3×3 k-mesh, spin-polarised, light settings) and 2.7 min (100 k-points) on 4 vCPUs (AMD EPYC).", "The learned potential PET-OMat, finite-difference Hessian to precondition DFT's relaxation (20 atoms): 10 s on 4 vCPUs (Intel Xeon).", "VASP, LAK relaxation (20 atoms, 3×3×3 k-mesh, 4 steps): 4.1 min on 4 vCPUs (AMD EPYC).", "VASP, LAK single point with band energies (20 atoms, 54 k-points, bands at 47 k-points): 7.7 min on 4 vCPUs (AMD EPYC).", "Together these used 68 vCPU-minutes."]}}